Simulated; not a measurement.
{"formula": "Ag2AuZn3", "space_group": "Fmmm", "property": "Mössbauer parameters", "of": {"nucleus": "197Au"}, "method": {"name": "r²SCAN", "program": "dft", "known_error": "Those of linear gold(I) were 11 to 38% too small, and those of square-planar gold(III) up to 1.9 mm/s off, most of all where the measured one is near zero."}, "notes": ["Spin–orbit coupling is left out, which can move the gradients at and beside Au. In our tests it moved some heavy elements' by next to nothing, and Bi's in Bi₂Se₃ by over half."], "values": {"sites": {"Au": {"isomer_shift_mm_per_s": null, "quadrupole_splitting_mm_per_s": 0.93, "Vzz_1e21_V_per_m2": 8.55, "asymmetry": 0.36, "Vzz_axis": "along a (towards a neighbouring Zn)"}}}, "structure": {"cell": {"a": 5.585, "b": 8.845, "c": 15.37}, "sites": [["Ag", "8f", 0.25, 0.25, 0.25], ["Ag", "8g", 0.2449, 0, 0], ["Au", "8i", 0, 0, 0.3351], ["Zn", "8i", 0, 0, 0.1672], ["Zn", "16m", 0, 0.2484, 0.0822]], "relaxed_in": "r²SCAN", "starting_structure": "a calculated one from the Alexandria database"}, "ground_state": {"method": "r²SCAN", "program": "dft", "energy_above_hull_meV_per_atom": 42, "magnetic_order": "none"}, "notes_on_the_results": {"notes": ["The parameters are for atoms at rest. Velocities are for the γ ray of 77.3 keV. The splitting has the sign of eQVzz, for the ground level's tabulated quadrupole moment Q of +547 mb (Stone, IAEA, INDC(NDS)-0833, 2021).", "At Au the isomer shift comes out as +2.28 mm/s.", "At Au, a coarser mesh of k-points changes the quadrupole splitting by 0.07 mm/s.", "By Löwdin's projections in the DFT code, Au's d orbitals hold 9.79 electrons, and dxy + dx²−y² − (dxz + dyz)/2 − dz² is −0.02, with z along the axis of Vzz. These counts move charge from anions to cations, so they compare only between sites with like neighbours, and to about 0.03 electron. A positive imbalance makes Vzz more positive, but uneven p orbitals, which aren't counted, often outweigh it.", "The isomer shift is against a source in Pt, from the density at the nucleus by a straight line that is fitted to the measured shifts of 12 sites. It misses those by nearly a fifth of their range, so the shift isn't given as a value."]}, "run_times": {"this_property": ["r²SCAN single point with electric field gradients (12 atoms, 1,080 k-points): 42 s on 4 vCPUs (Intel Xeon).", "r²SCAN single point with electric field gradients on a coarser k-mesh as a check (12 atoms, 480 k-points): 32 s on 4 vCPUs (Intel Xeon).", "r²SCAN single point (12 atoms, 480 k-points): 22 s on 16 vCPUs (AMD EPYC).", "Together these used 11 vCPU-minutes."]}}